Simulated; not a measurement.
{"formula": "Ca2CoWO6", "space_group": "P2_1/c", "property": "thermal expansion", "method": {"name": "the quasi-harmonic approximation to first order (Grüneisen's relation), by finite displacements in r²SCAN+U", "program": "The DFT code for the forces and stresses, with our own scripts for the phonons and their sums", "known_error": "In our test of r²SCAN on 31 insulators without moments, mostly simple and all bonded in three dimensions, the mean coefficient near 300 K was typically 9% from the measured one, and nine in ten were within 20%, while the seven whose axes were compared, all uniaxial, were typically 1 × 10⁻⁶/K off along an axis and 4 at worst, which a crystal that expands more may exceed."}, "notes": ["The phonons are frozen waves at one special wavevector, in a supercell of 40 atoms, with the crystal pulled and pushed by up to 0.8%.", "The modes and the stiffness are kept as at 0 K, so above 300 K a real crystal's coefficient usually rises further than these do.", "The full quasi-harmonic approximation, which lets the crystal soften as it swells and here, as a simplification, takes each frequency as a straight line in the strain, tends to overshoot in insulators.", "The listed modes are at the volume of 0 K, and their Grüneisen parameters are for pressure from all sides. A single mode's is less sure than a group's, above all at a low frequency.", "Left out are defects, melting and other changes of phase, and any anharmonicity beyond the modes' shift with strain.", "The spins are held in their order of 0 K at every temperature, so the change of volume as that order is lost, as in Invar, is left out too, as is their heat capacity.", "Heat's excitation of an ion's low-lying d or f levels isn't calculated, so where such levels are unequally filled the axes can be far off.", "A mean coefficient is over the directions, and at one temperature unless a range is named. The bulk moduli are Reuss's bound. Those at 0 and 300 K are the static lattice's at those temperatures' volumes, so they have only the softening that comes from swelling. The modes are grouped by frequency, and their Grüneisen parameters are weighted by heat capacity. Those, the thermal pressures and any compliances are at the volume of 0 K with zero-point motion, and the mean coefficient is the thermal pressure over three times the modulus there.", "Wavevectors q are in the reciprocal axes of the conventional cell.", "The values leave out spin–orbit coupling.", "The remaining notes are on the crystal's structure and ground state.", "In our tests on oxides, the gap in r²SCAN with a U missed measured ones by 0.5 eV on average, and was about as often too wide as too narrow.", "r²SCAN+U can choose the wrong magnetic order, or give one to a crystal that really has none."], "caution": "Some of these results are doubtful; see the notes after them.", "values": {"mean_linear_expansion_at_300_K_1e-6_per_K": 9.6, "expansion_by_axis_at_300_K_1e-6_per_K": {"a": 13.5, "b": 3.0, "c": 15.8}, "principal_expansions_at_300_K_1e-6_per_K": [3.0, 9.4, 16.3], "mean_linear_expansion_by_temperature_1e-6_per_K": {"100 K": 4.4, "200 K": 8.0, "300 K": 9.6, "400 K": 10.3, "500 K": 10.7, "700 K": 11.2, "1000 K": 11.4, "1300 K": null}, "mean_linear_expansion_from_300_to_1000_K_1e-6_per_K": 10.9, "fully_quasi_harmonic_expansion_at_300_K_1e-6_per_K": 10.0, "mean_gruneisen_parameter_at_300_K": 1.56, "mean_frequency_by_third_of_the_modes_cm-1": {"lowest": 151, "middle": 291, "highest": 569}, "gruneisen_parameter_by_third_of_the_modes": {"lowest": 1.9, "middle": 1.5, "highest": 1.1}, "part_of_mean_expansion_by_third_of_the_modes_1e-6_per_K": {"lowest": 4.6, "middle": 3.4, "highest": 1.6}, "thermal_pressure_at_300_K_MPa_per_K": 4.3, "zero_point_swelling_percent_of_volume": 0.76, "volume_at_300_K_Å3_per_atom": 11.8, "density_at_300_K_g_per_cm3": 5.89, "static_bulk_modulus_GPa": 156, "bulk_modulus_at_0_K_GPa": 151, "bulk_modulus_at_300_K_GPa": 148, "heat_capacity_at_constant_pressure_at_300_K_J_per_K_mol_atoms": 19.9, "specific_heat_at_300_K_J_per_g_K": 0.476, "calculated_wavevectors": [{"at": "q = (1/2, 0, 0)", "modes_as_cm-1_and_gruneisen_parameter": [[83, 0.1], [86, 1.7], [92, 1.3], [104, 1.9], [114, 1.1], [119, 0.5], [119, 1.2], [121, 1.4], [129, 1.9], [148, 2.5], [158, 2.4], [176, 3.03], [176, 2.17], [186, 2.96], [194, 2.47], [195, 2.2], [195, 1.84], [201, 2.47], [214, 1.96], [218, 2.14], [221, 2.28], [227, 2.01], [229, 1.71], [245, 1.69], [256, 1.01], [256, 1.0], [257, 1.44], [265, 1.3], [266, 1.93], [277, 1.67], [288, 1.18], [301, 2.18], [318, 2.4], [319, 0.71], [323, 1.43], [328, 1.13], [349, 1.35], [354, 1.56], [364, 1.33], [368, 1.32], [420, 0.61], [426, 0.66], [446, 0.98], [447, 1.08], [456, 0.9], [464, 1.02], [497, 0.9], [500, 0.93], [524, 1.37], [537, 1.32], [543, 1.41], [550, 1.38], [610, 1.38], [614, 1.37], [620, 1.41], [628, 1.36], [738, 0.96], [743, 0.95], [811, 0.82], [812, 0.83]]}]}, "measured": ["Measured: volume 11.67 Å³/atom (diffraction)."], "structure": {"cell": {"a": 5.405, "b": 5.592, "c": 9.391, "beta": 124.8}, "sites": [["Ca", "4e", 0.2335, 0.0557, 0.7474], ["Co", "2a", 0, 0, 0], ["W", "2d", 0.5, 0, 0.5], ["O", "4e", 0.1678, 0.1923, 0.455], ["O", "4e", 0.2596, 0.7173, 0.4468], ["O", "4e", 0.3554, 0.0319, 0.2608]], "relaxed_in": "r²SCAN+U (U = 2.3 eV on Co and 3 eV on W)", "starting_structure": "a measured one from the Crystallography Open Database"}, "ground_state": {"method": "r²SCAN+U", "program": "dft", "energy_above_hull_meV_per_atom": 0, "magnetic_order": "antiferromagnetic"}, "notes_on_the_results": {"notes": ["The wavevectors were chosen by the learned potential PET-OMat, which gives 9.8 × 10⁻⁶/K for the mean coefficient at 300 K, on a structure that the potential relaxed and DFT didn't.", "This set is a coarse one, and no finer set could be had, so how much is missed by sampling so few wavevectors isn't known.", "By 1300 K its length in one direction has changed by over 1.7%, beyond which this first-order theory isn't trusted. At face value, and if the crystal stays solid, its mean coefficient is 11.5 × 10⁻⁶/K at 1300 K, which isn't counted as a result.", "The Grüneisen parameter of each group of modes may be off by 0.4 or more.", "No mode at these wavevectors has a negative Grüneisen parameter.", "In so low a symmetry the expansion's principal directions needn't be the cell's axes. That of the lowest coefficient lies at 90° to a, 0° to b and 90° to c, and that of the highest at 40° to a, 90° to b and 16° to c. At the rate that holds at 300 K, β changes by +0.30° for each 1000 K.", "In DFT the crystal has no imaginary mode at the wavevectors that were calculated for these numbers, near the volume that zero-point motion gives it. It is stable throughout the zone in the learned potential PET-OMat, on a structure that the potential relaxed and DFT didn't.", "A separate calculation of its harmonic spectrum, by frozen waves, found no imaginary mode at its own wavevectors."]}, "run_times": {"this_property": ["The learned potential PET-OMat, relaxation, and quasi-harmonic phonons in supercells (20-atom unit cell): 1.8 min on 16 vCPUs (AMD EPYC).", "r²SCAN+U single point, 184 runs (40 atoms, spin-polarised): from 25 s (54 k-points) to 3.1 min (36 k-points) on 16 vCPUs, summing to 5.1 h.", "Together these used 83 vCPU-hours."]}}